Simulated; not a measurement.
{"formula": "Ag6Au2Ga", "space_group": "C2/m", "property": "plasma frequency and Fermi velocity", "method": {"name": "r²SCAN", "program": "Our DFT code and BoltzTraP2 26.3.1", "known_error": "In our tests on 28 metals, its plasma frequencies missed the measured ones by 13% in the median and were mostly too high, most of all in the magnets Fe and FeSn, at 1.7 and 2.6 times the measured."}, "notes": ["BoltzTraP2 interpolated the bands from 9528 irreducible k-points. The sums over the Fermi surface are at 300 K, without spin–orbit coupling. The plasma frequency is Drude's, unscreened. All electrons are taken to have one mean free path λ, which isn't calculated. Correlations that make electrons heavier are left out."], "caution": "The crystal's structure or ground state is in some doubt; see the notes after the results.", "values": {"plasma_frequency_eV": 7.05, "rms_fermi_velocity_1e5_m_per_s": 11.4, "resistivity_times_mean_free_path_1e-16_ohm_m2": 11.8, "lowest_plasma_frequency_eV": 6.71, "highest_plasma_frequency_eV": 7.37, "resistivity_times_mean_free_path_along_best_axis_1e-16_ohm_m2": 10.1, "resistivity_times_mean_free_path_along_worst_axis_1e-16_ohm_m2": 13.5}, "structure": {"cell": {"a": 7.403, "b": 14.31, "c": 2.991, "beta": 99.93}, "sites": [["Ag", "4i", 0.3317, 0, 0.1761], ["Ag", "8j", 0.1615, 0.3303, 0.3175], ["Au", "4g", 0, 0.1528, 0], ["Ga", "2c", 0, 0, 0.5]], "relaxed_in": "r²SCAN", "starting_structure": "a calculated one from the Alexandria database"}, "ground_state": {"method": "r²SCAN", "program": "our DFT code", "energy_above_hull_meV_per_atom": 61, "magnetic_order": "none"}, "repeats": [{"of": "a sum over the Fermi surface", "report": ["Fermi surface at 300 K, on the structure that our DFT code relaxed, by BoltzTraP2 on VASP's bands in r²SCAN without spin–orbit coupling.", "The plasma frequency is 7.38 eV along c, 7.05 along b and 6.71 normal to the bc plane, with a root mean square of 7.05. The root-mean-square velocity is 11.4 × 10⁵ m/s. On its own k-mesh and at 300 K, this sum has 0.25 states per eV and atom at the Fermi level.", "With one mean free path for all electrons, the resistivity times that path is 10.1 × 10⁻¹⁶ Ω m² along c, 12.3 along b and 13.4 normal to the bc plane, with a harmonic mean of 11.8.", "Each run chooses its own uniform k-mesh, which here has 36,501 points, so part of any difference from another run may be the mesh's."], "run_times": {"this_calculation": ["BoltzTraP2, band interpolation and Boltzmann transport, 3 runs (9 atoms): from 10 s (7 bands, 438 irreducible k-points) to 13 s (6 bands, 153 irreducible k-points) on 4 vCPUs (AMD EPYC), summing to 34 s.", "BoltzTraP2, band interpolation and Boltzmann transport, 2 runs (9 atoms): 36 s (7 bands, 3,274 irreducible k-points) and 4.5 min (6 bands, 9,528 irreducible k-points) on 32 vCPUs."]}}], "notes_on_the_results": {"notes": ["The plasma frequency is 7.37 eV along c, 7.05 along b and 6.71 normal to the bc plane, with a root mean square of 7.05. On their own k-mesh, these sums have 0.25 states per eV and atom at the Fermi level.", "The resistivity times λ is 10.1 × 10⁻¹⁶ Ω m² along c, 12.3 along b and 13.5 normal to the bc plane, with a harmonic mean of 11.8.", "The remaining notes are on the crystal's structure and ground state.", "The crystal's relaxation moved far from the starting structure."]}, "run_times": {"this_property": ["Our DFT code, r²SCAN single point with band energies, 23 runs (9 atoms, 320 k-points): from 11 s (bands at 320 k-points) to 57 s (bands at 819 k-points) on 16 vCPUs, summing to 11 min.", "BoltzTraP2, band interpolation and Boltzmann transport, 3 runs (9 atoms): from 8 s (6 bands, 153 irreducible k-points) to 14 s (6 bands, 1,092 irreducible k-points) on 4 vCPUs (AMD EPYC), summing to 31 s.", "BoltzTraP2, band interpolation and Boltzmann transport, 2 runs (9 atoms): 26 s (7 bands, 3,274 irreducible k-points) and 4.5 min (6 bands, 9,528 irreducible k-points) on 32 vCPUs (AMD EPYC).", "Together these used 5.7 vCPU-hours."]}}